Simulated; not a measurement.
{"formula": "La2Pt2O5", "space_group": "P4_2/m", "property": "dielectric response", "method": {"name": "r²SCAN perturbation theory, at 0 K", "program": "dft", "known_error": "In our tests against measurements, in r²SCAN, electronic permittivities over 5, in transition metals' compounds, were typically 16% too high (12 crystals), and static ones under 20 in those compounds were 13% off (10, mostly measured at room temperature)."}, "notes": ["The indices and the reflectance, at normal incidence, hold well below the gap and above the vibrations, and the polarisability is by Clausius and Mossotti's relation. A single permittivity is a mean over directions, and the single index and the reflectance follow from the mean electronic permittivity. The principal indices are listed lowest first, and the birefringence is their spread.", "Tensors have x along a and y in the plane of a and b, and a Born tensor is that of the atom at its site's listed position, with a row for each direction of the field. An element's sites are numbered in the structure's order.", "The listed frequencies are harmonic, at Γ and transverse, with each degenerate set given once. Stability away from Γ wasn't calculated.", "The values leave out spin–orbit coupling.", "The remaining notes are on the crystal's structure and ground state.", "In our tests on compounds of Rh, Ir, Pd, Pt or Au with oxygen or a halogen, the gap in r²SCAN was typically 30 to 50% narrower than HSE06's, which may itself be too wide."], "caution": "Some of these results are doubtful; see the notes after them.", "values": {"static_permittivity": 18.8, "electronic_permittivity": 6.58, "ionic_permittivity": 12.2, "refractive_index": 2.56, "principal_refractive_indices": [2.466, 2.466, 2.753], "birefringence": 0.287, "reflectance_below_the_gap": 0.193, "electronic_polarisability_Å3_per_formula_unit": 19.8, "static_permittivity_tensor": [[18.7, 0, 0], [0, 18.7, 0], [0, 0, 18.9]], "electronic_permittivity_tensor": [[6.08, 0, 0], [0, 6.08, 0], [0, 0, 7.58]], "born_charges_e": [{"site": "La", "mean": 4.8, "tensor": [[5.46, 0.71, 0], [0.46, 4.44, 0], [0, 0, 4.51]]}, {"site": "Pt", "mean": 0.68, "tensor": [[0.67, 1.17, 0], [1.11, -0.38, 0], [0, 0, 1.73]]}, {"site": "O1", "mean": -3.25, "tensor": [[-3.43, -0.24, 0], [0.24, -3.43, 0], [0, 0, -2.9]]}, {"site": "O2", "mean": -1.93, "tensor": [[-1.8, 0.11, -0.2], [0.15, -1.58, 0.02], [-0.09, 0.61, -2.4]]}], "infrared_active_frequencies_cm-1": [98, 98, 127, 154, 306, 342, 345, 429, 475, 491, 540, 579], "permittivity_that_each_adds": [4.7, 2.03, 0.91, 0.27, 1.08, 1.28, 0.03, 0.98, 0.09, 0.26, 0.55, 0.04], "other_optical_frequencies_cm-1": [91, 103, 104, 123, 129, 137, 137, 154, 165, 165, 200, 218, 298, 315, 325, 377, 382, 415, 439, 485, 517, 534, 538, 558, 570, 593], "highest_polar_longitudinal_frequency_cm-1": 611}, "structure": {"cell": {"a": 6.752, "c": 5.601}, "sites": [["La", "4j", 0.1065, 0.2615, 0], ["Pt", "4j", 0.4024, 0.6918, 0], ["O", "2e", 0, 0, 0.25], ["O", "8k", 0.2004, 0.5929, 0.2429]], "relaxed_in": "r²SCAN", "starting_structure": "a guess, made by putting other elements into another crystal's structure, and relaxing or resizing it with learned potentials"}, "ground_state": {"method": "r²SCAN", "program": "dft", "energy_above_hull_meV_per_atom": 0, "magnetic_order": "none"}, "notes_on_the_results": {"notes": ["The k-mesh may be coarse for the vibrations. It wasn't refined further, since a small error in their forces would change the static permittivity by under 4%.", "Of the 12.2 that the ions add to the mean permittivity, 4.70 comes from the vibration at 98 cm⁻¹ (kinetic energy 62% La and 35% Pt), 2.03 from that at 98 cm⁻¹ (56% La and 37% Pt) and 1.28 from that at 342 cm⁻¹ (96% O). The polar vibrations' mean frequency, weighted by what each adds and taken over inverse squares, is 123 cm⁻¹.", "The lowest optical vibration's kinetic energy is 54% La and 38% Pt, and the highest one's 100% O.", "The structure's symmetry forbids piezoelectricity."]}, "run_times": {"this_property": ["r²SCAN DFPT Γ-point phonons, permittivity and Born charges with their ground state (18 atoms, 54 k-points, further k-points of its own for the field's response): 83 s on 16 vCPUs (Intel Xeon)."]}}